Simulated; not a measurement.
{"formula": "Cr3TiTe8", "space_group": "R-3m", "property": "band gap", "method": {"name": "HSE06, without phonons or spin–orbit coupling", "program": "dft", "known_error": "In our tests HSE06 left no gap in two magnets that are measured to have one of about 1 eV or more."}, "notes": ["The calculation keeps the crystal's symmetry, so it could miss a gap that needs orbitals or charges to order, or atoms to pair.", "The remaining notes are on the crystal's structure and ground state.", "r²SCAN+rVV10 can give a metal moments that are too large, or that the real one lacks, and can choose the wrong order."], "structure": {"cell": {"a": 7.504, "c": 19.915}, "sites": [["Cr", "9d", 0.5, 0, 0.5], ["Ti", "3b", 0, 0, 0.5], ["Te", "6c", 0, 0, 0.2476], ["Te", "18h", 0.1644, 0.8356, 0.0835]], "relaxed_in": "r²SCAN+rVV10", "starting_structure": "a calculated one from the Alexandria database"}, "values": {"band_gap_eV": 0.0}, "ground_state": {"method": "r²SCAN+rVV10", "program": "dft", "energy_above_hull_meV_per_atom": 32, "band_gap_eV": 0.0, "band_gap_with_spin_orbit_eV": 0.0, "magnetic_order": "ferromagnetic"}, "notes_on_the_results": {"notes": ["Neither spin has a gap at the Fermi level in HSE06."]}, "run_times": {"this_property": ["HSE06 single point with band energies (12 atoms, 4×4×4 k-mesh, bands at 4 k-points, spin-polarised): 87 s on 16 vCPUs (AMD EPYC).", "HSE06 single point with band energies (12 atoms, 4×4×4 k-mesh, bands at 4 k-points, spin-polarised): 55 s on 32 vCPUs (AMD EPYC).", "PBEsol+U single point, 6 runs (12 atoms, 2×2×2 k-mesh, spin-polarised): 9 to 13 s each on 4 vCPUs, summing to 66 s.", "PBEsol+U search for the lowest filling of the orbitals (12 atoms, 2×2×2 k-mesh, spin-polarised, light settings): 3.4 min on 4 vCPUs (Intel Xeon 6975P-C).", "Together these used 70 vCPU-minutes."]}}